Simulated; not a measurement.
{"formula": "Sr2Ag4AlSn3", "space_group": "P-4m2", "property": "relaxed structure and formation energy", "method": {"name": "r²SCAN", "program": "dft", "known_error": "On alloys and other crystals with few anions or none in our tests, it missed measured formation enthalpies by 0.05 eV per atom and volumes by 1.5% on average. Its competing phases and elements may have used any of our builds. Put on one zero, their energies agreed within 0.13 meV per atom in nine of ten, but about one magnetic run in fifty ended in another state."}, "notes": ["A learned potential took the relaxation's first steps, and DFT finished it. No distortion of lower symmetry was looked for, except any that an order of spins or orbitals brings, so the crystal may be unstable against one.", "The values with spin–orbit coupling rest on a further run, with no atom moved. All the others leave it out.", "The hull is built from a list of measured and predicted phases of these elements, in the same method. Most of those were relaxed by a learned potential and then loosely by DFT, which in a few left the potential's cell as it was.", "In our tests the cohesive energies of 22 transition metals missed by 0.4 eV per atom on average, and a compound carries its elements' errors in proportion.", "The states at the Fermi level are averaged over about 0.1 eV.", "A label such as Ag1 counts that element's sites, in the structure's order.", "The formation energy is relative to fcc Sr (ferromagnetic in r²SCAN, unlike the real metal; the moments lower that metal by about 8 meV per Sr atom), fcc Ag, fcc Al and grey Sn.", "Our list of phases has no other structure of this formula, so none was compared.", "r²SCAN puts grey tin, the reference for Sn, about 0.1 eV per atom too far below white tin, the metal (against the real difference in Mehl et al., arXiv:2010.07168). So a metal's formation energy can be about 0.1 eV too high for each Sn atom, as our fit to measured intermetallics also finds, with a wide scatter. That changes its energy above the hull only where elemental Sn is a competing phase."], "structure": {"cell": {"a": 4.559, "c": 11.75}, "sites": [["Sr", "2g", 0, 0.5, 0.2473], ["Ag", "1a", 0, 0, 0], ["Ag", "1b", 0.5, 0.5, 0], ["Ag", "2g", 0, 0.5, 0.631], ["Al", "1c", 0.5, 0.5, 0.5], ["Sn", "1d", 0, 0, 0.5], ["Sn", "2g", 0, 0.5, 0.8635]], "relaxed_in": "r²SCAN", "before_relaxation": {"source": "a calculated one from the Alexandria database", "space_group": "P-4m2", "cell": {"a": 4.617, "c": 11.768}, "sites": [["Sr", "2g", 0, 0.5, 0.2482], ["Ag", "1a", 0, 0, 0], ["Ag", "1b", 0.5, 0.5, 0], ["Ag", "2g", 0, 0.5, 0.6305], ["Al", "1c", 0.5, 0.5, 0.5], ["Sn", "1d", 0, 0, 0.5], ["Sn", "2g", 0, 0.5, 0.8636]]}}, "values": {"formation_energy_eV_per_atom": -0.338, "energy_above_hull_meV_per_atom": 42, "cohesive_energy_eV_per_atom": 3.18, "band_gap_eV": 0.0, "states_at_fermi_level_per_eV_per_atom": 0.41, "unenhanced_sommerfeld_coefficient_mJ_per_K2_per_mol_of_atoms": 0.96, "density_g_per_cm3": 6.73, "volume_Å3_per_atom": 24.42, "magnetic_order": "none", "formation_energy_with_spin_orbit_eV_per_atom": -0.339, "band_gap_with_spin_orbit_eV": 0.0, "states_at_fermi_level_with_spin_orbit_per_eV_per_atom": 0.41, "dimensions_of_bonding": 3, "is_polar": false, "nearest_neighbours_Å": {"Ag–Sn": 2.73, "Ag–Al": 2.75, "Sr–Sn": 3.48}, "neighbours": {"Sr": "6 Sn (4 at 3.48 and 2 at 3.74 Å), 8 Ag (4 at 3.53 and 4 at 3.69 Å) and 2 Al at 3.74 Å", "Ag1 and Ag2": "4 Sn at 2.79 Å, 4 Ag at 3.22 Å and 4 Sr at 3.69 Å", "Ag3": "3 Sn (1 at 2.73 and 2 at 2.75 Å), 2 Al at 2.75 Å and 4 Sr at 3.53 Å", "Al": "4 Ag at 2.75 Å, 4 Sn at 3.22 Å and 4 Sr at 3.74 Å [distorted cuboctahedron]", "Sn1": "4 Ag at 2.75 Å, 4 Al at 3.22 Å and 4 Sr at 3.74 Å [distorted cuboctahedron]", "Sn2": "5 Ag (1 at 2.73 and 4 at 2.79 Å) and 4 Sr at 3.48 Å"}, "lowest_mixture_of_other_formulas": [{"formula": "Ag3Al", "space_group": "R3", "share_of_atoms": 0.4, "formation_energy_eV_per_atom": -0.064, "structure_is_from": "the Materials Project"}, {"formula": "SrAgSn", "space_group": "Imm2", "share_of_atoms": 0.3, "formation_energy_eV_per_atom": -0.578, "structure_is_by_analogy": true}, {"formula": "SrSn2", "space_group": "P6_3mc", "share_of_atoms": 0.3, "formation_energy_eV_per_atom": -0.604, "structure_is_by_analogy": true}], "energy_above_that_mixture_meV_per_atom": 42}, "notes_on_the_results": {"notes": ["No lower state came from starting with parallel or opposed spins."]}, "run_times": {"relaxation_and_ground_state": ["The learned potential PET-MAD, first guess at the structure, which DFT may not use (10 atoms): 11 s on 4 vCPUs (AMD EPYC).", "r²SCAN single point, 10 runs: from 12 s (10 atoms, 128 k-points, light settings) to 49 s (20 atoms, 64 k-points, spin-polarised, light settings) on 4 vCPUs (AMD EPYC), summing to 4.2 min.", "r²SCAN single point (20 atoms, 64 k-points, spin-polarised, light settings): 24 s on 16 vCPUs (AMD EPYC).", "r²SCAN relaxation (10 atoms, 144 k-points, 5 steps): 27 s on 4 vCPUs (AMD EPYC).", "r²SCAN single point with band energies (10 atoms, 196 k-points, bands at 93 k-points): 15 s on 16 vCPUs (AMD EPYC).", "r²SCAN single point with density of states (10 atoms, 147 k-points, 1,176-point k-mesh for the density of states): 14 s on 16 vCPUs (AMD EPYC).", "r²SCAN+SOC single point with density of states (10 atoms, 147 k-points, 1,176-point k-mesh for the density of states): 56 s on 16 vCPUs (AMD EPYC).", "Together these used 48 vCPU-minutes."]}}